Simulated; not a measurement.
{"formula": "Ga10Si2O19", "space_group": "Cmc2_1", "property": "spin–orbit splittings at the band edges", "method": {"name": "r²SCAN with spin–orbit coupling", "program": "dft", "known_error": "In our tests on 11 semiconductors with no atom heavier than tellurium, r²SCAN's split-off energies were typically 5% under the measured ones (in Carrier and Wei, arXiv:cond-mat/0403409), while its gaps are usually too narrow, and its spin splittings have had only one test against measurement (Sakano et al., arXiv:1205.3005)."}, "notes": ["The bands, and so the gap, were made self-consistent with spin–orbit coupling, with no atom moved.", "Coordinates of k are in the reciprocal axes of the conventional cell.", "The remaining notes are on the crystal's structure and ground state.", "The gap in r²SCAN is typically 20 to 30% too narrow, by our tests."], "structure": {"cell": {"a": 6.118, "b": 30.691, "c": 7.795}, "sites": [["Ga", "4a", 0, 0.0251, 0], ["Ga", "4a", 0, 0.1015, 0.3382], ["Ga", "4a", 0, 0.2832, 1.0123], ["Ga", "4a", 0, 0.3597, 0.3917], ["Ga", "4a", 0, 0.3958, 0.8409], ["Ga", "4a", 0, 0.4666, 0.5241], ["Ga", "8b", 0.2421, 0.4412, 0.1708], ["Ga", "8b", 0.2444, 0.1916, 0.1933], ["Si", "4a", 0, 0.1216, 0.956], ["Si", "4a", 0, 0.259, 0.3736], ["O", "4a", 0, 0.0253, 0.6146], ["O", "4a", 0, 0.0826, 0.1065], ["O", "4a", 0, 0.1004, 0.7677], ["O", "4a", 0, 0.1592, 0.289], ["O", "4a", 0, 0.2307, 0.1403], ["O", "4a", 0, 0.2842, 0.5687], ["O", "4a", 0, 0.3047, 0.2489], ["O", "4a", 0, 0.3333, 0.8348], ["O", "4a", 0, 0.4016, 0.2323], ["O", "4a", 0, 0.4109, 0.6154], ["O", "4a", 0, 0.4785, 0.1095], ["O", "8b", 0.2193, 0.1525, 0.9863], ["O", "8b", 0.238, 0.2321, 0.3922], ["O", "8b", 0.2449, 0.4683, 0.3911], ["O", "8b", 0.2492, 0.0864, 0.4452]], "relaxed_in": "r²SCAN", "starting_structure": "a calculated one from the Materials Project"}, "values": {"r²SCAN_gap_without_the_coupling_eV": 2.94, "r²SCAN_gap_with_the_coupling_eV": 2.94, "valence_top_at": "near k = (0.42, 0.92, 0)", "conduction_bottom_at": "Γ", "valence_spin_splitting_meV": 0, "valence_spin_splitting_coefficient_α_eV_Å": "under 0.05", "conduction_spin_splitting_meV": 0, "conduction_spin_splitting_coefficient_α_eV_Å": "under 0.05"}, "ground_state": {"method": "r²SCAN", "program": "dft", "energy_above_hull_meV_per_atom": 84, "magnetic_order": "none"}, "notes_on_the_results": {"notes": ["Without the coupling, neither edge is a threefold level that lies clear of the other bands, so no split-off energy is given.", "Spins at the valence edge: the band's two branches lie within 1 meV of each other. Near the zone-boundary point k = (0.5, 0.5, 0) they have no splitting that is linear in k, or one with a coefficient under 0.05 eV Å.", "Spins at the conduction edge: the band's two branches lie within 1 meV of each other. Near Γ they have no splitting that is linear in k, or one with a coefficient under 0.05 eV Å. The fit gives about 0.007, which is too small to be resolved here."]}, "run_times": {"this_property": ["r²SCAN+SOC single point with band energies (62 atoms, 20 k-points, with a search for the band edges over many further k-points): 8.0 min on 16 vCPUs (AMD EPYC)."]}}